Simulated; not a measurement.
{"formula": "CeAg2Ge2", "space_group": "I4/mmm", "property": "surface energy and work function", "of": {"face": "(0 0 1)", "termination": "half a plane of Ce, with Ge at 1.22 Å beneath it as cut"}, "method": {"name": "r²SCAN on a slab", "program": "dft"}, "notes": ["The cut leaves half of one plane on each side, and a face that ends in a whole plane can have very different values.", "The cut breaks 21.5 Ce–Ag (3.50 Å), 21.5 Ce–Ge (3.28 Å) and 5.4 Ge–Ge (2.44 Å) bonds per nm², for the two new faces together.", "The slab is bare and stoichiometric. A learned potential (PET-OMat) chose its cut and starting positions, from which r²SCAN relaxed it.", "The remaining notes are on the crystal's structure and ground state.", "r²SCAN leaves the 4f electron of trivalent Ce at the Fermi level, which can make an insulator a metal. A partly filled 4f shell has several states in r²SCAN, and a calculation can end in one that is up to 0.1 eV per atom above the lowest.", "r²SCAN can give a metal moments that are too large, or that the real one lacks, and can choose the wrong order."], "caution": "Some of these results are doubtful; see the notes after them.", "values": {"surface_energy_J_per_m2": null, "work_function_eV": null}, "structure": {"cell": {"a": 4.308, "c": 11.046}, "sites": [["Ce", "2a", 0, 0, 0], ["Ag", "4d", 0, 0.5, 0.25], ["Ge", "4e", 0, 0, 0.3897]], "relaxed_in": "r²SCAN", "starting_structure": "a measured one from the Crystallography Open Database", "slab": {"atoms": 20, "thickness_A": 11.0, "surface_cell": {"a": 4.31, "b": 8.62, "gamma": 90.0}}}, "ground_state": {"method": "r²SCAN", "program": "dft", "energy_above_hull_meV_per_atom": 0, "magnetic_order": "ferromagnetic", "kind_of_order_is_decided_in_this_method": false}, "notes_on_the_results": {"notes": ["Those differ slightly, which adds to the error of any difference between the runs, and can by itself fail a check.", "The slab, or the cell that it's set against, may not have kept the crystal's state of spins and orbitals. So its figures are unreliable, and none is given as a value.", "The remaining notes are on the crystal's structure and ground state.", "The magnetic order is undecided, since the lowest states are too close to rank with confidence.", "The magnetic order is in doubt, since the runs that ranked the orders may have filled the orbitals differently.", "An earlier run with moments ended about 35 meV per atom below the ground state that is given, in a state of the electrons that the final runs didn't find again. So the crystal's energy is probably too high by about that, and the differences between its magnetic orders are in doubt."], "on_the_method": {"known_error": "None applies, since it gives no value."}}, "run_times": {"this_property": ["The learned potential PET-OMat, first guess at the structure, which DFT may not use (5 atoms): 9 s on 4 vCPUs (AMD EPYC).", "The learned potential PET-OMat, screening and relaxations of candidate slabs, 3 runs (at most 96 atoms): from 19 s (1 face) to 2.3 min (12 faces) on 16 vCPUs, summing to 3.2 min.", "r²SCAN relaxation in a fixed cell, 2 runs (spin-polarised, cell with vacuum): 2.1 min (20 atoms, 45 k-points, 5 steps) and 4.5 min (30 atoms, 30 k-points, 6 steps) on 16 vCPUs (AMD EPYC).", "r²SCAN single point, 5 runs (spin-polarised): from 82 s (5 atoms, 2,184 k-points) to 6.1 min (30 atoms, 63 k-points, cell with vacuum) on 16 vCPUs (AMD EPYC), summing to 15 min.", "r²SCAN relaxation in a fixed cell, 4 runs (spin-polarised, cell with vacuum): from 1.7 min (10 atoms, 81 k-points, 3 steps) to 13 min (15 atoms, 81 k-points, 5 steps) on 16 vCPUs (AMD EPYC), summing to 33 min.", "r²SCAN single point, 3 runs (spin-polarised): from 2.0 min (10 atoms, 169 k-points, cell with vacuum) to 7.5 min (20 atoms, 81 k-points, cell with vacuum) on 16 vCPUs (AMD EPYC), summing to 12 min.", "r²SCAN single point, 4 runs (spin-polarised): from 4.5 min (5 atoms, 2,873 k-points) to 18 min (15 atoms, 169 k-points, cell with vacuum) on 32 vCPUs (AMD EPYC), summing to 46 min.", "r²SCAN single point, with its SCF unconverged, 4 runs (spin-polarised): from 7.3 min (10 atoms, 972 k-points) to 15 min (15 atoms, 169 k-points, cell with vacuum) on 16 vCPUs (AMD EPYC), summing to 38 min.", "Together these used 53 vCPU-hours.", "These runs were for 6 cuts of its faces together."]}}